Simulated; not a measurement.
{"formula": "Cd3ZnTe4", "space_group": "P-43m", "property": "point defect", "of": {"defect": "V on Zn's site"}, "method": {"name": "r²SCAN+rVV10 supercell at one k-point, searched from several starting structures in PBEsol, corrected for its size, and set against HSE06's band edges, with the energies of the states that are stable or nearly so from a larger supercell of 96 atoms", "program": "VASP 6.6.1, with our DFT code for the band edges and the permittivity, and pydefect 0.10.1 for the correction", "known_error": "Twenty-nine levels of Ti to Cu, nearly all in tetrahedral semiconductors, were 0.2 eV from measured ones on average, but both in gaps of over 3.5 eV were 0.8 too high; formation energies were 0.5 eV off for Schottky and Frenkel pairs, nearly all in halides, and a like calculation of neutral oxygen vacancies was 0.8 eV off; those tests had no larger supercell."}, "notes": ["Charges from +3 to −3 were calculated, in a supercell of 48 atoms whose images lie 11.1 Å apart. There, at one mean-value k-point, away from Γ, VASP relaxed 36 defect structures with PBEsol, and then, with r²SCAN+rVV10, the best at each charge that the defect held. A relaxation stops, often at its first step in the second functional, once it is predicted to gain under 4 meV more in the first or 8 meV in the second, and that gain is counted. One that runs out of steps may have up to 50 meV left. The size correction (after Kumagai and Oba) uses a static permittivity of 10.5.", "Where V has a partly filled d or f shell, its levels are less sure, since r²SCAN misplaces such a shell.", "Only the nearest neighbours are listed, so longer bonds may be left out.", "The remaining notes are on the crystal's structure and ground state.", "The gap in r²SCAN+rVV10 is typically 20 to 30% too narrow, by our tests.", "With spin–orbit coupling a gap in r²SCAN+rVV10 is usually too narrow, so it needn't be nearer the real one than the gap without."], "caution": "Some of these results are doubtful; see the notes after them.", "values": {"host_band_gap_eV": 1.71, "stable_charges": [1, 0], "transition_levels": [{"charges": "+1/0", "above_valence_band_eV": 0.85, "below_conduction_band_eV": 0.87}], "formation_energy_with_fermi_level_at_valence_band_top_eV": {"+2": 0.75, "+1": 0.22, "0": 1.07, "-1": 3.25}, "formation_energy_with_fermi_level_in_mid_gap_eV": 1.07, "growth_for_these_energies": {"favours_the_defect": "most", "chemical_potentials_from_elements_at_0_K_eV": {"V": -0.26, "Zn": -0.06}, "in_equilibrium_with": ["the phases into which the crystal would decompose, in its place", "solid ZnTe from the Materials Project", "solid VTe from the Materials Project"]}, "unpaired_electrons": {"+1": 2, "0": 3}, "capture_of_a_carrier": {"charge_before": 1, "captures": "electron", "zero_phonon_line_eV": 0.87, "relaxation_energy_eV": 0.25, "mean_phonon_energy_meV": 15, "huang_rhys_factor": 16.2, "classical_barrier_to_nonradiative_capture_eV": 0.39, "emission_peak_if_radiative_eV": 0.62, "emission_width_at_300_K_eV": 0.27}}, "structure": {"cell": {"a": 6.406}, "sites": [["Cd", "3c", 0, 0.5, 0.5], ["Zn", "1a", 0, 0, 0], ["Te", "4e", 0.2393, 0.2393, 0.2393]], "relaxed_in": "r²SCAN+rVV10", "starting_structure": "an ordered model of a disordered alloy, made by putting other elements into a structure from the Materials Project or the Crystallography Open Database and relaxing it with the learned potential PET-OMat"}, "ground_state": {"method": "r²SCAN+rVV10", "program": "our DFT code", "energy_above_hull_meV_per_atom": 8, "magnetic_order": "none"}, "notes_on_the_results": {"notes": ["Aligned by the mean electrostatic potential, HSE06's valence-band top lies 0.23 eV below r²SCAN+rVV10's, and its conduction-band bottom 0.20 eV above r²SCAN+rVV10's, whose gap is 1.28 eV with the supercell's settings. These values leave out spin–orbit coupling, which narrows the ground state's gap by 0.26 eV. Unless it is said below, a deep level stays put while those edges move, so its depth changes by that edge's shift.", "With r²SCAN+rVV10, VASP also relaxed the states that are stable or nearly so in a larger supercell, of 96 atoms whose images lie 15.7 Å apart, and corrected them likewise. That changed their energies by −0.07 eV at +1 and −0.02 eV at 0. The results include those changes, while the structures, the relaxation that follows a capture and any other state's energy are the first cell's. Counting from the valence-band top, the first cell alone gave (+1/0) at 0.80 eV.", "No negative state was found to be stable in the gap (though the crossing (0/−1) lies only 0.47 eV inside the conduction band).", "At a charge of +1, with two unpaired electrons and 88% of the atoms' spin on one V, it has 4 Te at 2.67 Å, where Zn had 4 Te at 2.66 Å. At a charge of 0, with three unpaired electrons and 93% of the atoms' spin on one V, it has 4 Te at 2.74 Å, where Zn had 4 Te at 2.66 Å.", "These energies put the crystal 8 meV per atom above its competing phases of other formulas, which is within the functional's error, so it is taken as level with them, which narrows the chemical potentials' range or fixes them.", "At a charge of +1 the defect can capture an electron from the conduction-band bottom, which frees 0.87 eV. The atoms then move, by 4.5 amu^½ Å in mass-weighted distance, and give 0.25 eV to phonons, so the emission peaks at 0.62 eV. Of that relaxation, 0.06 eV is the correction for the cell's size, mostly for the ions' polarisation beyond it. The motion and its forces are only those within the cell. By the forces that set off that motion, the phonons' mean energy is 15 meV, and so the Huang–Rhys factor is 16. That makes the band 0.14 eV wide at half its height in the cold, and 0.27 eV at 300 K. The two states' parabolas cross 0.39 eV up, which is the classical barrier to capture without light. Any error in HSE06's gap passes into these energies. Stiff modes rule the phonons' mean energy, so the Huang–Rhys factor is a lower bound. This isn't the light of a transition within V's own d or f shells, which wasn't calculated. In our tests in GaN, this method's emission peaks were 0.15 to 0.9 eV too low.", "With the Fermi level at the valence-band top, the formation energy is 1.46 eV at a charge of +3, 6.04 eV at −2 and 10.63 eV at −3. By these runs those charges are never stable, and in a larger cell the defect may not keep them."]}, "run_times": {"this_property": ["Our DFT code, r²SCAN single point, 2 runs (8 atoms): 6 s (32 k-points) and 8 s (128 k-points) on 4 vCPUs (AMD EPYC).", "Our DFT code, r²SCAN single point with band energies, 3 runs (8 atoms): from 8 s (32 k-points, bands at 19 k-points) to 10 s (5×5×5 k-mesh, bands at 4 k-points) on 4 vCPUs (AMD EPYC), summing to 26 s.", "Our DFT code, HSE06 single point with band energies (8 atoms, 54 k-points, bands at 1 k-point): 37 s on 16 vCPUs (AMD EPYC).", "Our DFT code, r²SCAN DFPT Γ-point phonons, permittivity and Born charges with their ground state (8 atoms, 5×5×5 k-mesh, 7×7×7 k-mesh for the density and further k-points of its own for the field's response): 77 s on 16 vCPUs (AMD EPYC).", "pydefect, finite-size charge corrections, 41 runs: 2 to 4 s each on 4 vCPUs, summing to 92 s.", "Its runs, timed or not, include those on the perfect crystal, and any on an element, but not those behind its hull of competing phases."]}}